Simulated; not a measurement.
{"formula": "GdO2", "space_group": "C2/m", "property": "vacancy", "of": {"defect": "O vacancy", "site": ["O", "4i", 0.4182, 0, 0.5698], "charge": 0}, "method": {"name": "r²SCAN supercell, relaxed in a fixed cell", "program": "dft", "known_error": "In 25 pure metals the vacancy's energy was 0.3 eV from the measured one on average and up to 1.1 eV off, and O's in twelve oxides 0.8 eV and up to 1.9; no alloy or metallic compound was checked, and of magnetic compounds only two oxides, whose O vacancies were 0.3 and 0.9 eV too high."}, "notes": ["It is in an antiferromagnetic supercell of 72 atoms that repeats every 10.1 Å.", "In the compound the chemical potential of O is at most its element's, and wherever it is lower, the vacancy costs less by as much.", "Only the neutral defect was calculated, though in a crystal with a gap a charged one may cost less.", "An element's sites are numbered in the order in which the structure lists them.", "The remaining notes are on the crystal's structure and ground state.", "The gap in r²SCAN is typically 20 to 30% too narrow, by our tests.", "r²SCAN can choose the wrong magnetic order, or give one to a crystal that really has none."], "values": {"formation_energy_with_its_atom_put_in_its_element_eV": 0.64, "the_same_with_no_atom_moved_eV": 1.3, "element_as": "O₂ molecules", "change_of_net_moment_muB": 0.0}, "structure": {"cell": {"a": 6.587, "b": 3.901, "c": 6.342, "beta": 97.88}, "sites": [["Gd", "4i", 0.1968, 0, 0.2301], ["O", "4i", 0.1507, 0, 0.8576], ["O", "4i", 0.4182, 0, 0.5698]], "relaxed_in": "r²SCAN", "starting_structure": "a guess, made by putting other elements into another crystal's structure, and relaxing or resizing it with learned potentials"}, "ground_state": {"method": "r²SCAN", "program": "dft", "energy_above_hull_meV_per_atom": 0, "magnetic_order": "antiferromagnetic"}, "notes_on_the_results": {"notes": ["Of the sites that DFT relaxed, the cheapest is O2.", "Relaxing moves the nearest atom, O, by 0.25 Å inwards.", "The crystal's gap in r²SCAN is 3.92 eV, and the vacancy leaves no level deep in it, and no free electrons or holes.", "A learned potential (PET-OMat) gave DFT its first guess, and found no other low minimum by pushing the atoms around this vacancy. A further site was relaxed only with that potential, which puts O1 higher, though it can misrank them."]}, "run_times": {"this_property": ["The learned potential PET-OMat, relaxations of a supercell with a vacancy (71 atoms, 2 defect positions): 43 s on 16 vCPUs (AMD EPYC).", "r²SCAN relaxation in a fixed cell, 2 runs (8 k-points, spin-polarised, 5 steps): 75 s (72 atoms) and 77 s (71 atoms) on 16 vCPUs (AMD EPYC).", "r²SCAN single point, 2 runs (6 atoms, spin-polarised): 13 s (96 k-points) and 29 s (324 k-points) on 4 vCPUs (AMD EPYC).", "r²SCAN single point, 2 runs (71 atoms, spin-polarised): 54 s (8 k-points) and 2.9 min (3×3×3 k-mesh) on 16 vCPUs (AMD EPYC).", "Together these used 1.9 vCPU-hours.", "Its runs, timed or not, include those on the perfect crystal, but not any shared ones behind its element's energy."]}}